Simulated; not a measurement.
{"formula": "HfV2Ni9", "space_group": "P4/mmm", "property": "electric field gradients and quadrupole couplings", "method": {"name": "r²SCAN", "program": "our DFT code", "known_error": "In our tests on 74 crystals, none a known magnet or with a U, 83 quadrupole couplings lay typically 10% from the measured ones, but small ones can be far off, and in four salts with nearly degenerate d orbitals Fe's Mössbauer splittings were mostly 1.6 to 3 times too large."}, "notes": ["The gradients are for atoms at rest. Vzz is the tensor's principal value of largest size. A coupling is the size of eQVzz/h, for the isotope's tabulated quadrupole moment Q (Stone, IAEA, INDC(NDS)-0833, 2021). A site's number counts its element's sites in the structure's order.", "Spin–orbit coupling is left out, which can move the gradients at and beside Hf. In our tests it moved some heavy elements' by next to nothing, and Bi's in Bi₂Se₃ by over half.", "The gradient at Ni1, Ni2, Ni3 and Ni4 is less sure than the known error says. In our repeats of gradients over 0.3 × 10²¹ V/m² that passed our other checks, our DFT code's and VASP's sizes differed by over a quarter at 17 of 48 sites of Ni and 12 of 44 of Ir, against 4% of all others.", "The gradients are those of the magnetic state, whose order, uneven filling of the orbitals or slight distortion can give a site a gradient or an asymmetry that the structure's symmetry forbids. Where it makes a site's atoms differ, the largest is given. An NQR line leaves out the hyperfine field of that order, which would split it.", "The remaining notes are on the crystal's structure and ground state.", "r²SCAN can give a metal moments that are too large, or that the real one lacks, and can choose the wrong order."], "caution": "Some of these results are doubtful; see the notes after them.", "values": {"sites": {"Hf": {"Vzz_1e21_V_per_m2": -0.7, "asymmetry": 0.0, "isotope": "177Hf", "quadrupole_coupling_size_MHz": 56.7, "highest_NQR_line_MHz": 12.1}, "V": {"Vzz_1e21_V_per_m2": -0.27, "asymmetry": 0.0, "Vzz_axis": "along c", "isotope": "51V", "quadrupole_coupling_size_MHz": 0.34, "highest_NQR_line_MHz": 0.073}, "Ni1": {"Vzz_1e21_V_per_m2": -4.38, "asymmetry": 0.0, "isotope": "61Ni", "quadrupole_coupling_size_MHz": 17.2, "highest_NQR_line_MHz": 8.59}, "Ni2": {"Vzz_1e21_V_per_m2": -3.77, "asymmetry": 0.31, "isotope": "61Ni", "quadrupole_coupling_size_MHz": 14.8, "highest_NQR_line_MHz": 7.51}, "Ni3": {"Vzz_1e21_V_per_m2": -3.53, "asymmetry": 0.0, "isotope": "61Ni", "quadrupole_coupling_size_MHz": 13.8, "highest_NQR_line_MHz": 6.91}, "Ni4": {"Vzz_1e21_V_per_m2": -3.44, "asymmetry": 0.25, "isotope": "61Ni", "quadrupole_coupling_size_MHz": 13.5, "highest_NQR_line_MHz": 6.81}}}, "structure": {"cell": {"a": 3.596, "c": 10.714}, "sites": [["Hf", "1a", 0, 0, 0], ["V", "2g", 0, 0, 0.3392], ["Ni", "1c", 0.5, 0.5, 0], ["Ni", "2e", 0, 0.5, 0.5], ["Ni", "2h", 0.5, 0.5, 0.3382], ["Ni", "4i", 0, 0.5, 0.1779]], "relaxed_in": "r²SCAN", "starting_structure": "a calculated one from the Alexandria database"}, "ground_state": {"method": "r²SCAN", "program": "our DFT code", "energy_above_hull_meV_per_atom": 70, "magnetic_order": "antiferromagnetic"}, "notes_on_the_results": {"notes": ["By Löwdin's projections, V's d orbitals hold 3.94 electrons, and dxy + dx²−y² − (dxz + dyz)/2 − dz² is −0.02, with z along the axis of Vzz. These counts move charge from anions to cations, so they compare only between sites with like neighbours, and to about 0.03 electron. A positive imbalance makes Vzz more positive, but uneven p orbitals, which aren't counted, often outweigh it.", "At Hf, Ni1, Ni2, Ni3 and Ni4, a coarser mesh of k-points may change the gradient by up to a quarter, or by 0.04 × 10²¹ V/m² where it is small."]}, "run_times": {"this_property": ["Our DFT code, r²SCAN single point with electric field gradients, 2 runs (24 atoms, spin-polarised): 84 s (300 k-points) and 2.0 min (648 k-points) on 16 vCPUs (Intel Xeon).", "Our DFT code, r²SCAN single point (24 atoms, 300 k-points, spin-polarised): 1.9 min on 16 vCPUs (Intel Xeon).", "Together these used 84 vCPU-minutes."]}}